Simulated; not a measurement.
{"formula": "GaV2O4", "space_group": "I4_1/amd", "property": "optical response and colour of a metal", "method": {"name": "r²SCAN+U (U = 1 eV on V)", "program": "dft", "known_error": "In our tests on 21 metals, its reflectance near 633 nm missed the measured one by 4 percentage points in the median, but by 19 to 28 in copper, TiN and AuAl₂, and in an earlier test by 38 in VN."}, "notes": ["The spectrum is that of independent particles, without local fields or spin–orbit coupling. The free electrons' damping isn't calculated, but taken as 0.1 eV. The transitions between bands are smeared by 0.1 eV, and their lifetimes, which would smooth peaks and dips, are left out.", "A reflectance is a flat surface's at normal incidence, and the colour is that of its mirror reflection in daylight. They and ε are means over polarisations. The film is free-standing and has that mean ε, and the sunlight is AM1.5G. The sphere is far smaller than the wavelength, and a value for a range is a mean over photon energy.", "These are the figures of the magnetic order that is given, and can change much with that order. The plasma energy and colour can be far off if the moments are false.", "The lowest plasmon is taken as the first energy at which ε₁ rises through zero with an ε₂ under 2, or under 5 if that zero is sharp. The strongest peak of energy loss can lie far higher.", "The remaining notes are on the crystal's structure and ground state.", "r²SCAN+U can choose the wrong magnetic order, or give one to a crystal that really has none."], "caution": "The crystal's structure or ground state is in some doubt; see the notes after the results.", "values": {"unscreened_plasma_energy_of_free_electrons_eV": 1.75, "least_unscreened_plasma_energy_over_polarisations_eV": 0.07, "polarisation_of_plasmon_and_onset": "across c", "lowest_plasmon_eV": 1.02, "interband_onset_eV": null, "width_of_clear_window_above_plasmon_eV": 2.32, "reflectance_percent": {"450 nm": 15, "550 nm": 13, "633 nm": 12, "650 nm": 11}, "permittivity_at_633_nm": {"ε1": 4.2, "ε2": 0.05}, "interband_ε2": {"0.5 eV": 0.22, "0.75 eV": 0.1, "1 eV": 0.18, "1.25 eV": 0.3, "1.5 eV": 0.15, "2 eV": 0.03, "3 eV": 0.83, "5 eV": 1.5}, "colour_CIELAB": {"L*": 43, "a*": -2, "b*": -4, "C*": 4}, "sunlight_absorbed_by_an_opaque_piece_percent": 83, "daylight_through_a_10_nm_film_percent": 94, "width_of_hyperbolic_range_eV": 0.65, "absorption_of_a_small_sphere_in_water_um2_per_um3": {"400 to 700 nm": 1.6, "700 to 1350 nm": 2.2}, "mean_interband_ε2_from_800_to_2500_nm": 0.19}, "structure": {"origin_choice": 2, "cell": {"a": 5.874, "c": 8.524}, "sites": [["Ga", "4a", 0, 0.75, 0.125], ["V", "8d", 0, 0, 0.5], ["O", "16h", 0, 0.0049, 0.2541]], "relaxed_in": "r²SCAN+U (U = 1 eV on V)", "starting_structure": "a calculated one from the Open Quantum Materials Database"}, "ground_state": {"method": "r²SCAN+U", "program": "dft", "energy_above_hull_meV_per_atom": 0, "magnetic_order": "antiferromagnetic"}, "notes_on_the_results": {"notes": ["The free electrons' plasma energy is 1.75 eV (2.1 across c and 0.1 along c). The plasmon is given for light polarised across c, where the crystal conducts best. With the transitions between bands, the lowest plasmon lies at 1.02 eV, where that polarisation's ε₁ rises through zero and ε₂, with the free electrons' part, is 0.69. By axis, the lowest plasmons are: 1.02 eV across c and none under 8 eV along c.", "Up to 8 eV, the mean ε₂ of the transitions between bands has local peaks of 0.30 at 1.2 eV, 2.5 at 4.6 eV and 7.7 at 7.7 eV. For light polarised across c, the ε₂ of the transitions between bands is already over 1 at 0.3 eV, the lowest energy that is looked at, so no onset is given. But it falls under 1 higher up. Counting only energies below 5 eV, it stays there longest from 0.36 eV, and that stretch ends at 3.34 eV. It stays under 1 from the plasmon up to 3.34 eV, which is a clear window of 2.32 eV.", "At 633 nm, depending on the polarisation, it reflects 10% across c and 15% along c, a contrast of 5 points.", "Between 0.5 and 5 eV, a small sphere of it in water absorbs with its most prominent peak at 0.78 eV, where its cross-section for each volume is 51 μm² per μm³ and ε is −3.5 + 1.1i for the polarisation that absorbs most. The sphere's plasmon needs ε₁ near −3.5 and a small ε₂.", "From 0.3 eV, the lowest energy that is looked at, to 0.95 eV the crystal is hyperbolic: ε₁ is negative for one polarisation and positive for another, and in both larger in size than ε₂. The loss matters least at 0.60 eV, where ε is −9.3 + 2.2i across c and 4.7 + 0.07i along c. Its upper end is set by the negative ε₁, and just beyond it ε is −0.65 + 0.73i across c.", "The remaining notes are on the crystal's structure and ground state.", "The crystal comes out as a metal with its U, which suits insulators: a U favours moments, and an order of charges or orbitals that would open a gap can be missed."]}, "run_times": {"this_property": ["r²SCAN+U single point with independent-particle optics (14 atoms, 600 k-points, 70 empty bands, spin-polarised): 2.5 h on 16 vCPUs (AMD EPYC)."]}}